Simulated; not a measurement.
{"material": "amorphous Si₄₆Ge₂₉Al₁₃B₁₂ oxide", "nominal_atomic_percent": {"Al": 4.52, "B": 4.17, "Ge": 10.09, "O": 65.22, "Si": 16.0}, "how_its_cells_were_made": "The learned potential PET-MAD-S 1.6 cooled 6 melts of about 100 atoms (starting temperature 3900 to 4500 K) at 110 to 120 K/ps, with its pressure corrected to DFT's, to 45% of their starting temperature, and then to 300 K in a few ps. VASP, in r²SCAN+rVV10 without spin, then relaxed each glass's atoms and volume at 0 K. Springs kept the hot anions from pairing. So fast a quench leaves more disorder than a real glass has, and the composition may really crystallise or unmix.", "cell": "Number 6 of 6. One cell's values scatter about the glass's.", "atoms_in_the_cell": {"Al": 4, "B": 4, "Ge": 10, "O": 64, "Si": 16}, "structure": {"method": "A learned potential's quench, last relaxed in r²SCAN+rVV10 by our DFT code.", "cubic_cell_side_angstrom": 11.017, "positions_angstrom": {"Al": [[3.64, 9.54, 2.05], [0.46, 3.31, 2.74], [5.01, 8.61, 6.85], [7.78, 10.27, 8.18]], "B": [[8.03, 10.58, 10.57], [4.46, 7.94, 4.11], [8.87, 5.83, 9.37], [9.26, 0.32, 1.65]], "Ge": [[9.79, 4.81, 6.83], [5.32, 0.57, 3.3], [7.48, 2.47, 2.09], [8.13, 2.44, 9.87], [1.0, 0.27, 2.61], [6.21, 5.95, 3.4], [9.01, 7.33, 3.04], [5.95, 8.47, 9.44], [7.33, 6.4, 0.56], [0.16, 2.7, 10.65]], "O": [[0.5, 1.08, 10.09], [2.81, 0.23, 9.27], [8.1, 2.18, 5.05], [1.36, 4.75, 2.76], [5.57, 2.66, 6.33], [5.98, 4.61, 4.5], [2.59, 6.73, 7.09], [8.77, 5.19, 8.17], [1.71, 1.96, 5.57], [9.62, 8.9, 3.5], [10.87, 9.03, 5.93], [6.48, 0.06, 4.53], [0.7, 10.87, 7.7], [8.18, 3.8, 2.97], [1.71, 1.99, 3.04], [8.54, 7.4, 1.35], [2.5, 5.94, 0.33], [7.32, 2.66, 0.36], [0.5, 8.34, 8.36], [0.91, 5.84, 9.24], [8.48, 10.6, 0.79], [7.59, 6.9, 3.95], [0.83, 7.89, 10.87], [4.83, 7.32, 8.16], [10.3, 6.2, 3.35], [8.74, 4.66, 5.46], [3.67, 3.43, 4.65], [3.44, 5.11, 9.05], [8.05, 5.35, 10.37], [10.71, 2.84, 1.27], [6.12, 7.26, 10.64], [6.56, 9.0, 7.75], [3.81, 0.87, 4.18], [1.82, 4.39, 6.45], [4.6, 5.05, 6.69], [1.42, 7.38, 2.29], [0.43, 10.75, 4.15], [6.49, 5.42, 1.73], [4.78, 6.91, 3.22], [7.12, 2.83, 8.5], [5.04, 7.86, 5.35], [7.26, 0.64, 6.97], [1.69, 2.26, 8.08], [3.36, 8.37, 0.81], [9.02, 10.73, 5.24], [10.6, 0.12, 1.61], [5.13, 10.5, 2.0], [10.91, 6.13, 6.64], [10.58, 3.24, 6.94], [2.29, 10.63, 1.79], [8.12, 0.62, 9.63], [10.45, 3.11, 4.1], [1.62, 3.63, 10.41], [9.72, 3.1, 9.72], [5.19, 1.02, 8.47], [8.62, 1.17, 2.5], [3.68, 8.94, 3.69], [9.64, 6.94, 9.6], [1.6, 6.47, 4.71], [5.9, 2.13, 2.72], [4.05, 9.98, 7.24], [4.83, 9.74, 9.78], [7.52, 9.5, 9.9], [9.36, 9.8, 7.9]], "Si": [[7.75, 0.65, 5.31], [0.93, 6.2, 3.26], [6.21, 1.87, 7.57], [0.21, 7.28, 9.52], [1.41, 0.82, 8.77], [10.86, 9.52, 7.48], [2.79, 2.09, 4.38], [8.92, 3.44, 4.4], [1.16, 2.95, 6.72], [3.88, 6.01, 7.77], [10.24, 9.82, 4.68], [4.19, 10.73, 8.64], [2.08, 7.44, 0.82], [1.46, 5.96, 6.22], [2.14, 5.11, 10.03], [4.93, 3.97, 5.53]]}}, "density": {"method": "The volume that VASP's r²SCAN+rVV10 gave after the learned potential's quench.", "known_error": "It was 4% from the measured density (root mean square) in 45 oxide glasses and dense films.", "g_per_cm3": 2.92}, "thermal_conductivity": {"method": "Calculated by the harmonic theory of Allen and Feldman, in r²SCAN+rVV10 without spin, by our plane-wave PAW DFT code. That relaxed the cell's atoms again at its volume, to 0.003 eV/Å, and found its force constants by perturbation theory, at 500 eV and Γ. They were interpolated to 4×4×4 wavevectors, with the long-ranged forces of the Born charges. A mode's diffusivity sums its couplings to the others by the heat flux, and we gave that sum's delta function a Gaussian's standard deviation of 1.5 meV, which is four spacings of the lower half of the modes. The modes have Bose–Einstein statistics, and the structure is frozen at every temperature. Anharmonicity, the long free paths of sound waves, any electrons' heat and a film's interfaces are left out.", "known_error": "It usually reads low, and it failed its check on films. For about 55 bulk oxide glasses at room temperature, it gave a median 0.8 of the measured value, and 0.65 to 1.1 for eight in ten. About a quarter of those were measured as diffusivities, which we multiplied by our own heat capacities. For 19 oxide and nitride films the median was 0.8 too, but that range was 0.5 to 1.6, and it predicted the changes between one laboratory's films no better than assuming none. In–Zn and In–Ga–Zn oxides read 0.45 to 0.75, and no oxide of Hf or Zr could be checked. Other temperatures are nearly unchecked, and the cold values can be much lower still, as Si₃N₄'s was at 100 K.", "at_300_k_w_per_m_k": 0.754, "along_x_y_and_z_at_300_k_w_per_m_k": [0.742, 0.674, 0.847], "by_temperature_w_per_m_k": {"100 K": 0.417, "150 K": 0.555, "200 K": 0.645, "250 K": 0.708, "300 K": 0.754, "400 K": 0.818, "500 K": 0.858, "600 K": 0.884}}, "dielectric_response": {"method": "Perturbation theory in r²SCAN+rVV10 by our DFT code, on a shifted 2×2×2 mesh, with the ions' part from the harmonic modes at Γ. One soft mode can dominate that part in a cell.", "known_error": "These weren't themselves checked against measurements. In 356 oxide cells both constants were a median 2% above those of a method in VASP, whose static constant erred by about 25% against measured oxides. That one was 1.6 to 1.8 times too high for five of nine films with much La or Zr, and only 0.4 to 0.6 of the four highest measured constants, those of Nb₂O₅, SrTa₂O₆, LaLuO₃ and a bismuth borate.", "electronic_dielectric_constant": 2.45, "static_dielectric_constant": 5.0, "mean_born_charges_e": {"Al": 2.7, "B": 2.22, "Ge": 3.3, "O": -1.65, "Si": 3.3}}, "run_times": ["r²SCAN+rVV10 relaxation, perturbation theory with a field and Allen–Feldman sums in our DFT code (98 atoms): 441 s on 16 vCPUs (AMD EPYC)."]}